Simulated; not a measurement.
{"formula": "Na8Si7O18", "space_group": "R-3m", "property": "electric field gradients and quadrupole couplings", "method": {"name": "r²SCAN", "program": "dft", "known_error": "In our tests on 74 crystals, 83 quadrupole couplings of various elements lay typically 10% from the measured ones, and within 25% four times in five, though small ones can be far off."}, "notes": ["The gradients are for atoms at rest. Vzz is the tensor's principal value of largest size. A coupling is the size of eQVzz/h, for the isotope's tabulated quadrupole moment Q (Stone, IAEA, INDC(NDS)-0833, 2021). A site's number counts its element's sites in the structure's order.", "The remaining notes are on the crystal's structure and ground state.", "The measured crystal that matches it was made under high pressure, and may be only metastable at normal pressure.", "The gap in r²SCAN is typically 20 to 30% too narrow, by our tests."], "caution": "Some of these results are doubtful; see the notes after them.", "structure": {"cell": {"a": 9.896, "c": 12.995}, "sites": [["Na", "6c", 0, 0, 0.2349], ["Na", "9d", 0.5, 0, 0.5], ["Na", "9e", 0.5, 0, 0], ["Si", "3a", 0, 0, 0], ["Si", "18h", 0.1557, 0.8443, 0.5724], ["O", "18g", 0.2655, 0, 0.5], ["O", "18h", 0.0834, 0.9166, 0.0854], ["O", "18h", 0.1105, 0.8895, 0.6775]], "relaxed_in": "r²SCAN", "starting_structure": "a measured one from the Crystallography Open Database"}, "values": {"sites": {"Na1": {"Vzz_1e21_V_per_m2": -0.79, "asymmetry": 0.0, "Vzz_axis": "along c", "isotope": "23Na", "quadrupole_coupling_size_MHz": 1.99, "highest_NQR_line_MHz": 0.996}, "Na2": {"Vzz_1e21_V_per_m2": 1.95, "asymmetry": 0.99, "isotope": "23Na", "quadrupole_coupling_size_MHz": 4.91, "highest_NQR_line_MHz": 2.83}, "Na3": {"Vzz_1e21_V_per_m2": 1.06, "asymmetry": 0.41, "Vzz_axis": "at 83° to its shortest bond (to O)", "isotope": "23Na", "quadrupole_coupling_size_MHz": 2.67, "highest_NQR_line_MHz": 1.37}, "Si1": {"Vzz_1e21_V_per_m2": 0.178, "asymmetry": 0.0}, "Si2": {"Vzz_1e21_V_per_m2": -4.09, "asymmetry": 0.79}, "O1": {"Vzz_1e21_V_per_m2": 9.32, "asymmetry": 0.12, "isotope": "17O", "quadrupole_coupling_size_MHz": 5.77, "highest_NQR_line_MHz": 1.73}, "O2": {"Vzz_1e21_V_per_m2": 9.36, "asymmetry": 0.15, "isotope": "17O", "quadrupole_coupling_size_MHz": 5.79, "highest_NQR_line_MHz": 1.73}, "O3": {"Vzz_1e21_V_per_m2": 3.82, "asymmetry": 0.78, "isotope": "17O", "quadrupole_coupling_size_MHz": 2.36, "highest_NQR_line_MHz": 0.648}}}, "ground_state": {"method": "r²SCAN", "program": "dft", "energy_above_hull_meV_per_atom": 30, "magnetic_order": "none"}, "notes_on_the_results": {"notes": ["Where the asymmetry is near 1, Vzz's sign and axis say little."]}, "run_times": {"this_property": ["r²SCAN single point with electric field gradients (33 atoms, 108 k-points): 7 s on 16 vCPUs (AMD EPYC)."]}}